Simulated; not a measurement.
{"formula": "Mn2IrPt5", "space_group": "Pbam", "property": "a calculation that gave no result", "of": {"calculation": "magnetocrystalline anisotropy", "settings": {"functional": "r2SCAN", "self-consistent": false}}, "method": {"name": "magnetocrystalline anisotropy, for the crystal as relaxed in r²SCAN", "program": "dft"}, "notes": ["The remaining notes are on the crystal's structure and ground state.", "A non-collinear magnetic order, of which none was calculated, may be lower.", "r²SCAN can give a metal moments that are too large, or that the real one lacks, and can choose the wrong order."], "caution": "The crystal's structure or ground state is in some doubt; see the notes after the results.", "structure": {"cell": {"a": 5.515, "b": 11.017, "c": 3.889}, "sites": [["Mn", "4g", 0.2494, 0.1247, 0], ["Ir", "2b", 0, 0, 0.5], ["Pt", "2d", 0, 0.5, 0.5], ["Pt", "4g", 0.2481, 0.8776, 0], ["Pt", "4h", -0.0018, 0.7527, 0.5]], "relaxed_in": "r²SCAN", "starting_structure": "a calculated one from the Alexandria database"}, "ground_state": {"method": "r²SCAN", "program": "dft", "energy_above_hull_meV_per_atom": 41, "magnetic_order": "ferromagnetic", "kind_of_order_is_decided_in_this_method": false}, "notes_on_the_results": {"notes": ["The anisotropy is not settled, since spin–orbit coupling cants the spins or mixes the levels too strongly for second variation to hold. Second variation gives K = 0.66 MJ/m³, which isn't given as a value. Spin–orbit coupling is added to the collinear state by second variation. In r²SCAN the spin moments within atomic spheres are Mn 3.99, Pt1 0.13, Pt2 0.12, Pt3 0.15 μB. The net spin moment gives μ₀M = 0.84 T. The finest k-mesh has 5,832 points, with 134 empty bands and a smearing of 0.1 eV.", "The remaining notes are on the crystal's structure and ground state.", "The magnetic order is undecided, since the lowest states are too close to rank with confidence."]}, "run_times": {"this_calculation": ["r²SCAN single point with force-theorem magnetic anisotropy, 3 runs (16 atoms, 216 k-points, spin-polarised): from 2.1 min to 36 min (5,832-point k-mesh for the non-self-consistent bands) on 16 vCPUs (Intel Xeon), summing to 47 min.", "pymatgen, Ewald sums of magnetic dipoles: 1 s on 4 vCPUs (AMD EPYC).", "Together these used 13 vCPU-hours."]}}